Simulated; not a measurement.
{"material": "amorphous SiO₂/largely crystalline HfO₂ with an oxide layer of 75% Ca and 25% Mg", "family": "dipole layers between amorphous silica and largely crystalline hafnia", "design": {"dopant": "Ca", "codopant": "Mg", "share": 25}, "added_cations_1e14_per_cm2": {"Ca": 5.44, "Mg": 1.81}, "method": "Learned potentials made this structure. NEP89 quenched the two films, and PET-MAD relaxed them, and then, with every mass set to 25 u, melted the middle of the stack at 5000 K, held it at 3200 K for 4.5 ps, cooled it to 1400 K in 9 ps and then to 100 K, and relaxed it. r²SCAN at 500 eV (PAW, Γ point, dipole correction) then relaxed it for up to 12 steps, towards 0.12 eV/Å. Atoms tagged 0 stayed where the potentials put them, and those tagged 2 moved as one body. The undoped stacks' and crystalline oxides' values were calculated beforehand in the DFT code, with the same PAW files. A threshold shift is the vacuum step of a blank, which is the same stack with a layer of HfO₂, less this stack's.", "check_against_measurements": "This method missed its check: for six elements, differences between mean shifts were 0.32 V off, where 0.25 was allowed and predicting no change gives 0.44. That supports a large change's direction, and not its size. The other quantities are unchecked. No measured shift was compared for Ca.", "limits": "There is no silicon channel, gate metal or fixed charge, and the layer was put at the interface by hand. The potentials have no explicit long-range electrostatics. PET-MAD's energies favour large dipoles more than r²SCAN's do, so it probably exaggerates differences between layers. The slab's free faces can set its gap. The melt's height is fixed by an assumed volume for each oxide, which the added thickness mostly repeats.", "note": "This is one small glass. Its step scatters from glass to glass by 0.6 to 1.2 V, depending on the layer, so only the mean of many is a prediction. A state's shares are as the DFT code divides it among the atoms, and another division would give other shares.", "zero_of_the_shifts": "The blank only adds HfO₂ to HfO₂, which should shift nothing, yet its vacuum step lies 0.26 ± 0.05 V from that of the stack with no layer, for an unknown cause. So the zero of these shifts is unsure by about that much, and those from the blank were mostly more negative than the measured ones.", "threshold_shift_of_all_cells_V": {"mean": -0.756, "standard_error": 0.079, "cells": 127, "mean_from_the_stack_with_no_layer": -0.495}, "r2SCAN": {"vacuum_step_hafnia_less_silica_eV": -0.17, "slab_gap_eV": 4.05, "highest_filled_state_shares": {"O": 0.93, "Si": 0.0, "Hf": 0.04, "Mg": 0.0, "Ca": 0.02}, "lowest_empty_state_shares": {"O": 0.67, "Si": 0.22, "Hf": 0.01, "Mg": 0.01, "Ca": 0.09}, "threshold_shift_V": -1.758, "largest_force_left_eV_per_angstrom": 0.102, "dopants": {"Ca": {"effective_coordination_number": 5.06, "oxygen_bond_angstrom": 2.325, "share_of_its_oxygens_on_Si": 0.8, "share_of_its_oxygens_on_Hf": 0.2}, "Mg": {"effective_coordination_number": 4.8, "oxygen_bond_angstrom": 2.034, "share_of_its_oxygens_on_Si": 0.9, "share_of_its_oxygens_on_Hf": 0.2}}, "Si_O_Si_bridges": 39, "oxygens_on_one_Si": 18, "O_O_bonds": 0}, "structure_from_the_learned_potentials": {"cell_angstrom": [10.5, 10.5, 28.0], "elements": "O O O O Si O O Si Si Si O O Si O O O O Si Si O O O O O Si Si O Si O O O O O Si Si Si O Si Si Si Si O O O O O O Si O O O O O O O O O O Si Si Si O O Si O O Si O O O Si O O O O O Hf O O Hf O O O O Hf O O O O O O O Hf O Hf O Hf O O Hf O O Hf Hf Hf Hf O Hf Hf O O Hf O O Hf O O O O O O Hf Hf O Hf O O O O O Hf Hf Hf O O Hf O Hf O O Hf O O O O Mg Ca Ca O O Mg O Ca O Ca Ca O O Ca O", "tags": "1011010000011000100100010110010101111111100011011001010111101110100100012111122221221221111122111222111211122112121221212111211212122222122112221111111111111111", "positions_angstrom": [[2.635, 8.864, 12.65], [8.428, 9.501, 7.255], [0.902, 2.134, 9.576], [2.859, 6.902, 9.892], [6.46, 1.243, 5.779], [9.195, 4.334, 11.458], [7.334, 5.438, 5.496], [0.918, 10.482, 6.293], [5.293, 10.36, 8.023], [8.407, 6.592, 5.954], [3.147, 2.494, 5.862], [0.305, 7.845, 9.601], [3.514, 7.566, 13.183], [2.041, 4.934, 5.832], [6.105, 4.55, 7.745], [6.341, 0.931, 7.371], [5.254, 10.376, 9.624], [0.314, 2.493, 8.105], [7.405, 8.448, 7.951], [3.851, 1.066, 15.348], [0.814, 1.424, 7.015], [8.409, 8.034, 5.124], [5.873, 8.886, 7.562], [5.059, 5.415, 9.767], [0.693, 5.272, 6.7], [5.276, 0.205, 11.28], [5.885, 1.621, 11.799], [3.574, 0.929, 5.907], [9.287, 2.164, 8.499], [5.006, 2.766, 9.619], [3.861, 0.274, 7.383], [3.709, 0.466, 11.575], [2.281, 0.068, 5.395], [0.696, 9.346, 9.15], [0.142, 5.286, 14.95], [2.35, 10.127, 11.684], [7.532, 3.47, 13.583], [1.353, 6.581, 9.518], [9.9, 1.4, 9.882], [0.182, 4.741, 11.936], [7.295, 9.874, 15.78], [7.872, 6.982, 7.446], [10.147, 10.115, 5.344], [5.003, 0.852, 5.109], [4.722, 7.201, 12.13], [1.946, 9.76, 10.128], [0.218, 3.897, 7.364], [5.452, 3.064, 11.178], [4.329, 3.841, 12.004], [9.927, 5.966, 5.929], [1.153, 6.205, 7.927], [7.453, 5.98, 12.248], [7.592, 0.254, 5.118], [4.194, 7.758, 14.687], [3.555, 4.084, 7.872], [9.549, 1.645, 11.428], [10.483, 5.546, 13.327], [6.872, 3.83, 11.033], [0.234, 1.856, 12.566], [6.264, 4.364, 6.114], [7.761, 4.41, 12.319], [9.963, 10.321, 9.565], [0.842, 5.455, 10.623], [4.898, 4.13, 8.786], [0.988, 3.329, 12.285], [6.743, 2.852, 5.664], [3.355, 4.049, 6.247], [10.28, 1.831, 14.09], [0.94, 9.397, 7.497], [4.732, 4.597, 5.558], [8.635, 9.6, 5.646], [7.254, 8.086, 9.51], [4.512, 9.53, 21.076], [8.307, 9.728, 17.166], [3.326, 9.361, 17.267], [5.804, 6.074, 16.913], [9.535, 4.149, 17.546], [7.281, 0.784, 22.836], [1.983, 9.528, 20.87], [0.741, 2.53, 22.458], [7.281, 7.786, 22.847], [8.603, 6.025, 17.465], [7.28, 4.279, 22.842], [4.838, 4.284, 22.884], [4.334, 0.806, 17.238], [4.837, 7.778, 22.887], [4.516, 2.532, 21.071], [8.378, 7.925, 19.129], [8.37, 0.773, 19.275], [0.708, 4.475, 18.591], [0.64, 7.515, 18.505], [0.353, 9.64, 17.199], [5.986, 2.531, 22.464], [9.759, 9.53, 21.079], [4.542, 4.301, 17.159], [3.092, 2.632, 17.275], [6.924, 2.498, 18.713], [4.839, 0.783, 22.887], [7.232, 6.039, 20.887], [5.984, 9.53, 22.468], [0.652, 0.758, 19.184], [3.042, 7.802, 19.321], [9.752, 0.761, 17.807], [0.736, 6.031, 22.46], [1.813, 2.576, 18.783], [1.885, 9.464, 18.704], [0.389, 2.349, 17.216], [3.398, 7.78, 21.356], [5.98, 6.031, 22.468], [1.446, 4.391, 15.258], [9.416, 4.324, 15.507], [8.645, 7.782, 21.369], [3.266, 6.153, 17.158], [7.23, 9.532, 20.883], [6.964, 6.124, 18.65], [4.515, 6.033, 21.068], [10.093, 4.284, 22.889], [8.395, 2.42, 17.224], [2.034, 7.784, 22.834], [5.853, 9.696, 16.63], [9.761, 6.034, 21.075], [2.068, 6.056, 18.78], [6.93, 9.511, 18.805], [3.114, 0.764, 19.073], [3.401, 4.282, 21.352], [2.625, 6.248, 12.944], [8.396, 4.14, 19.229], [1.988, 2.533, 20.87], [3.171, 4.294, 19.228], [2.034, 4.278, 22.827], [4.548, 7.717, 16.717], [3.403, 0.781, 21.353], [8.649, 4.283, 21.367], [10.094, 0.782, 22.887], [9.763, 2.534, 21.075], [0.739, 9.528, 22.46], [5.788, 7.884, 18.608], [8.651, 0.782, 21.364], [2.034, 0.779, 22.824], [1.279, 0.635, 12.35], [9.674, 7.811, 17.221], [1.985, 6.037, 20.874], [10.092, 7.779, 22.891], [7.236, 2.536, 20.881], [0.038, 6.697, 15.782], [3.729, 5.676, 11.261], [1.771, 2.086, 15.434], [5.632, 2.196, 14.497], [5.663, 2.449, 17.072], [7.448, 0.823, 15.113], [8.634, 2.52, 14.914], [7.672, 8.532, 15.033], [4.984, 7.972, 10.061], [5.932, 4.327, 18.772], [3.081, 4.379, 13.82], [6.68, 7.798, 13.2], [5.842, 0.705, 18.87], [5.974, 9.467, 11.908], [7.483, 5.83, 9.851], [4.632, 4.078, 15.251]]}, "structure_after_r2SCAN": {"cell_angstrom": [10.5, 10.5, 28.0], "elements": "O O O O Si O O Si Si Si O O Si O O O O Si Si O O O O O Si Si O Si O O O O O Si Si Si O Si Si Si Si O O O O O O Si O O O O O O O O O O Si Si Si O O Si O O Si O O O Si O O O O O Hf O O Hf O O O O Hf O O O O O O O Hf O Hf O Hf O O Hf O O Hf Hf Hf Hf O Hf Hf O O Hf O O Hf O O O O O O Hf Hf O Hf O O O O O Hf Hf Hf O O Hf O Hf O O Hf O O O O Mg Ca Ca O O Mg O Ca O Ca Ca O O Ca O", "tags": "1011010000011000100100010110010101111111100011011001010111101110100100012111122221221221111122111222111211122112121221212111211212122222122112221111111111111111", "positions_angstrom": [[2.443, 8.801, 12.617], [8.428, 9.501, 7.255], [0.889, 2.094, 9.573], [2.836, 6.898, 9.886], [6.46, 1.243, 5.779], [9.104, 4.346, 11.357], [7.334, 5.438, 5.496], [0.918, 10.482, 6.293], [5.293, 10.36, 8.023], [8.407, 6.592, 5.954], [3.147, 2.494, 5.862], [0.283, 7.832, 9.592], [3.363, 7.523, 13.139], [2.041, 4.934, 5.832], [6.105, 4.55, 7.745], [6.341, 0.931, 7.371], [5.242, 10.352, 9.624], [0.314, 2.493, 8.105], [7.405, 8.448, 7.951], [3.642, 1.126, 15.126], [0.814, 1.424, 7.015], [8.409, 8.034, 5.124], [5.873, 8.886, 7.562], [5.046, 5.417, 9.755], [0.693, 5.272, 6.7], [5.267, 0.132, 11.291], [5.854, 1.569, 11.762], [3.574, 0.929, 5.907], [9.287, 2.164, 8.499], [4.964, 2.73, 9.56], [3.861, 0.274, 7.383], [3.699, 0.352, 11.616], [2.281, 0.068, 5.395], [0.673, 9.331, 9.139], [0.008, 5.308, 14.796], [2.287, 10.098, 11.672], [7.388, 3.451, 13.46], [1.336, 6.576, 9.509], [9.875, 1.365, 9.843], [0.092, 4.733, 11.837], [7.118, 9.87, 15.63], [7.872, 6.982, 7.446], [10.147, 10.115, 5.344], [5.003, 0.852, 5.109], [4.602, 7.221, 12.105], [1.916, 9.769, 10.102], [0.218, 3.897, 7.364], [5.421, 2.994, 11.116], [4.303, 3.781, 11.938], [9.927, 5.966, 5.929], [1.153, 6.205, 7.927], [7.317, 5.953, 12.148], [7.592, 0.254, 5.118], [4.021, 7.77, 14.625], [3.555, 4.084, 7.872], [9.447, 1.616, 11.363], [10.396, 5.601, 13.176], [6.826, 3.773, 10.918], [0.119, 1.826, 12.495], [6.264, 4.364, 6.114], [7.66, 4.393, 12.215], [9.923, 10.29, 9.535], [0.795, 5.398, 10.531], [4.898, 4.13, 8.786], [0.859, 3.31, 12.231], [6.743, 2.852, 5.664], [3.355, 4.049, 6.247], [10.108, 1.784, 13.993], [0.94, 9.397, 7.497], [4.732, 4.597, 5.558], [8.635, 9.6, 5.646], [7.263, 8.085, 9.503], [4.23, 9.587, 20.836], [8.071, 9.814, 17.03], [3.047, 9.474, 17.039], [5.539, 6.136, 16.748], [9.282, 4.215, 17.314], [6.998, 0.84, 22.596], [1.7, 9.585, 20.63], [0.458, 2.587, 22.218], [6.998, 7.843, 22.608], [8.348, 6.081, 17.209], [6.998, 4.336, 22.602], [4.555, 4.341, 22.644], [4.088, 0.862, 17.034], [4.555, 7.835, 22.647], [4.234, 2.589, 20.831], [8.106, 7.959, 18.89], [8.095, 0.862, 19.051], [0.427, 4.535, 18.383], [0.368, 7.602, 18.254], [0.103, 9.728, 16.946], [5.703, 2.588, 22.225], [9.477, 9.586, 20.839], [4.288, 4.362, 16.955], [2.862, 2.657, 17.062], [6.674, 2.546, 18.48], [4.556, 0.84, 22.647], [6.949, 6.096, 20.647], [5.702, 9.587, 22.228], [0.383, 0.802, 18.982], [2.806, 7.849, 19.029], [9.507, 0.825, 17.608], [0.453, 6.088, 22.221], [1.566, 2.641, 18.56], [1.593, 9.521, 18.464], [0.145, 2.41, 17.021], [3.115, 7.837, 21.116], [5.698, 6.088, 22.228], [1.276, 4.377, 15.119], [9.238, 4.37, 15.277], [8.362, 7.839, 21.129], [2.982, 6.146, 16.945], [6.948, 9.589, 20.643], [6.729, 6.163, 18.435], [4.232, 6.089, 20.828], [9.81, 4.341, 22.649], [8.151, 2.489, 16.974], [1.752, 7.84, 22.594], [5.648, 9.684, 16.412], [9.478, 6.091, 20.835], [1.762, 6.112, 18.552], [6.663, 9.564, 18.594], [2.845, 0.829, 18.854], [3.118, 4.338, 21.113], [2.539, 6.166, 12.86], [8.121, 4.215, 18.984], [1.705, 2.59, 20.63], [2.89, 4.348, 18.992], [1.752, 4.334, 22.587], [4.228, 7.751, 16.689], [3.12, 0.838, 21.113], [8.366, 4.34, 21.128], [9.811, 0.839, 22.647], [9.481, 2.591, 20.835], [0.457, 9.585, 22.22], [5.516, 7.934, 18.449], [8.368, 0.839, 21.125], [1.751, 0.835, 22.584], [1.231, 0.659, 12.299], [9.388, 7.873, 16.941], [1.702, 6.094, 20.634], [9.809, 7.836, 22.652], [6.954, 2.593, 20.641], [-0.12, 6.718, 15.617], [3.72, 5.652, 11.236], [1.541, 2.022, 15.281], [5.471, 2.246, 14.392], [5.438, 2.486, 16.836], [7.268, 0.789, 14.91], [8.462, 2.498, 14.784], [7.672, 8.504, 15.001], [4.975, 7.946, 10.057], [5.668, 4.361, 18.552], [2.874, 4.229, 13.646], [6.511, 7.667, 13.273], [5.57, 0.751, 18.639], [5.985, 9.396, 11.898], [7.493, 5.827, 9.791], [4.456, 4.151, 15.059]]}, "run_times": ["melt and quench of 2 cells with the learned potential PET-MAD, 64 runs (160 atoms): 1,933 to 5,438 s each on 4 vCPUs (AMD EPYC, Intel Xeon).", "r²SCAN relaxation, 127 runs (160 atoms): 93 to 488 s each on 16 vCPUs (AMD EPYC, Intel Xeon).", "HSE06 single point, 4 runs (160 atoms): 426 to 916 s each on 16 vCPUs (AMD EPYC, Intel Xeon)."]}